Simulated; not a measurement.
{"formula": "Ba2Cu3RhF12", "space_group": "R-3m", "property": "orbital make-up of the electronic states", "method": {"name": "r²SCAN+U (U = 3 eV on Cu), with Löwdin's projections of the states", "program": "our DFT code", "known_error": "In our tests on eleven compounds of Cr to Ni, VASP's U, which acts on other orbitals than our DFT code's, gave the d states 1 to 9 points more of the valence edge, in one made the lowest empty state another band's, and moved the d states' centre up by up to 0.4 eV and the anion's p down by up to 0.6 in the five where those were compared, while another choice of orbitals often changes a share by 10 to 60% of itself."}, "notes": ["Our DFT code projects the states on free atoms' orbitals, made orthogonal by Löwdin's method, and our own script averages over energy, so counts and shares are approximate.", "A shell's centre is the mean energy of the middle 80% of its filled states, over all its element's atoms, and its marks are the means around their 10% and 90% points. Its count includes its share of the bonds, so a formally empty shell has one too.", "What a shell has below the lowest energy that is counted, as in the 2s bands of N, O and F, is left out, so its count can be short.", "Energies are from the Fermi level, and states are counted down to −12 eV, or −17 for Ba 5p. A shell may have gaps between its marks, so its centre is a mean and needn't be a level. Weight in a distant band can pull a mark far out, and the centre too.", "The U lowers the filled states of the shell that it acts on and raises the empty ones, so these figures depend on its size.", "Densities of states are of both spins, and are converged to about 5%, except beside narrow peaks and in dips. Those at the Fermi level are averaged over about 0.1 eV, so beside a steep edge they take in its tail.", "The rest of the states lies in shells that aren't named, such as most elements' outer s, or in no orbital, as between the atoms. Most metals' empty p shells aren't projected on, so their neighbours' counts and shares take in part of that weight.", "The empty d shell of Ba is projected on for the shares, and not for the counts.", "The d shell of Ba is wide enough to take in part of the neighbours' states, so its weight at the Fermi level can be too high.", "These states are calculated without spin–orbit coupling, which would split Ba 5p.", "The remaining notes are on the crystal's structure and ground state.", "r²SCAN+U can choose the wrong magnetic order, or give one to a crystal that really has none."], "caution": "The crystal's structure or ground state is in some doubt; see the notes after the results.", "values": {"filled_shells": {"Ba 5p": {"electrons_per_atom": 6.0, "centre_eV": -12.3, "lower_mark_eV": -12.4, "upper_mark_eV": -11.5}, "Cu 3d": {"electrons_per_atom": 9.4, "centre_eV": -4.46, "lower_mark_eV": -6.9, "upper_mark_eV": -3.0}, "Rh 4d": {"electrons_per_atom": 7.1, "centre_eV": -2.81, "lower_mark_eV": -6.7, "upper_mark_eV": -1.0}, "F 2p": {"electrons_per_atom": 5.6, "centre_eV": -5.29, "lower_mark_eV": -7.0, "upper_mark_eV": -3.6}}, "states_at_the_fermi_level_per_eV_per_atom": 0.46, "mean_states_per_eV_per_atom_in_ranges_from_the_fermi_level": {"−1.5 to 0 eV": 0.26, "−0.3 to 0 eV": 0.19, "0 to 0.3 eV": 0.35, "0 to 1.5 eV": 0.073}, "shares_at_the_fermi_level_percent": {"Cu 3d": 75, "F 2p": 21, "Ba 5d": 1, "the rest": 3}, "states_at_the_fermi_level_per_eV_per_atom_of_its_element": {"Ba 5d": 0.03, "Cu 3d": 2.07, "Rh 4d": 0.008, "F 2p": 0.14}}, "structure": {"cell": {"a": 5.849, "c": 26.5}, "sites": [["Ba", "6c", 0, 0, 0.3835], ["Cu", "9d", 0.5, 0, 0.5], ["Rh", "3a", 0, 0, 0], ["F", "18h", 0.1578, 0.8422, 0.2045], ["F", "18h", 0.1658, 0.8342, 0.9608]], "relaxed_in": "r²SCAN+U (U = 3 eV on Cu)", "starting_structure": "a calculated one from the Alexandria database"}, "ground_state": {"method": "r²SCAN+U", "program": "our DFT code", "energy_above_hull_meV_per_atom": 135, "magnetic_order": "ferromagnetic", "kind_of_order_is_decided_in_this_method": false}, "notes_on_the_results": {"notes": ["Within 1.5 eV of the Fermi level the density of states, per eV and atom and averaged over about 0.1 eV, is highest (1.36) at −1.05 eV. It stays above half of that from −1.18 to −0.93 eV. Within 1.5 eV of the Fermi level it is lowest (0.000) at +1.10 eV.", "The remaining notes are on the crystal's structure and ground state.", "The magnetic order is undecided, since the lowest states are too close to rank with confidence.", "The electrons with a U may settle in several states, and this is the lowest that a search found in this cell.", "The ground state's Fermi level lies less than 0.1 eV above a gap of about 0.8 eV, with 1 electron between them for every 18 atoms, and about 0.4 eV below a gap of about 1.5 eV, with 2 holes between them for every 18 atoms.", "The crystal comes out as a metal with its U, which suits insulators: a U favours moments, and an order of charges or orbitals that would open a gap can be missed."]}, "run_times": {"this_property": ["Our DFT code, r²SCAN+U single point with density of states, 2 runs (18 atoms, 7×7×7 k-mesh, 13×13×13 k-mesh for the density of states, spin-polarised): 82 s to 1.9 min each on 16 vCPUs (AMD EPYC).", "Of these, the runs added for the analysis of the shells (methods run: r²SCAN+U) used 22 vCPU-minutes.", "Of these, the runs added for the analysis of the Fermi level (methods run: r²SCAN+U) used 31 vCPU-minutes.", "A calculation may also rest on runs that weren't added for it."]}}